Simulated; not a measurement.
{"formula": "In2O3", "space_group": "R-3c", "property": "point defect", "of": {"defect": "Cr on In's site"}, "method": {"name": "r²SCAN supercell at one k-point, searched from several starting structures in PBEsol, corrected for its size, and set against HSE06's band edges", "program": "VASP 6.6.1, with our DFT code for the band edges and the permittivity, and pydefect 0.10.1 for the correction", "known_error": "Twenty-nine levels of Ti to Cu, nearly all in tetrahedral semiconductors, were 0.2 eV from measured ones on average, but both in gaps of over 3.5 eV were 0.8 too high; formation energies were 0.5 eV off for Schottky and Frenkel pairs, nearly all in halides, and a like calculation of neutral oxygen vacancies was 0.8 eV off."}, "notes": ["Charges from +3 to −1 were calculated, in a supercell of 60 atoms whose images lie 9.7 Å apart. There, at one mean-value k-point, away from Γ, VASP relaxed 32 defect structures with PBEsol, and then, with r²SCAN, the best at each charge that the defect held. A relaxation stops, often at its first step in the second functional, once it is predicted to gain under 4 meV more in the first or 8 meV in the second, and that gain is counted. One that runs out of steps may have up to 50 meV left. The size correction (after Kumagai and Oba) uses a static permittivity of 11.1 to 14.0 by axis.", "The remaining notes are on the crystal's structure and ground state.", "The measured crystal that matches it was made under high pressure, and may be only metastable at normal pressure.", "A real form can lie above another if it is made at high pressure or temperature. DFT can also misrank two forms, as r²SCAN puts rutile above anatase, and hcp Co above bcc.", "The gap of an oxide of Zn, Cd, In or tetravalent Sn in r²SCAN is often half the real one."], "caution": "Some of these results are doubtful; see the notes after them.", "values": {"host_band_gap_eV": 2.74, "stable_charges": [3, 2, 1, 0], "transition_levels": [{"charges": "+3/+2", "above_valence_band_eV": 0.95, "below_conduction_band_eV": 1.79}, {"charges": "+2/+1", "above_valence_band_eV": 1.3, "below_conduction_band_eV": 1.44}, {"charges": "+1/0", "above_valence_band_eV": 1.87, "below_conduction_band_eV": 0.86}], "formation_energy_with_fermi_level_at_valence_band_top_eV": {"+3": -3.66, "+2": -2.71, "+1": -1.41, "0": 0.46}, "formation_energy_with_fermi_level_in_mid_gap_eV": -0.04, "growth_for_these_energies": {"favours_the_defect": "most", "chemical_potentials_from_elements_at_0_K_eV": {"Cr": -1.65, "In": -0.13}, "in_equilibrium_with": ["solid Cr₂O₃ from the Materials Project"]}, "unpaired_electrons": {"+3": 0, "+2": 1, "+1": 2, "0": 3}, "capture_of_a_carrier": {"charge_before": 2, "captures": "electron", "zero_phonon_line_eV": 1.44, "relaxation_energy_eV": 0.82, "mean_phonon_energy_meV": 73, "huang_rhys_factor": 11.1, "classical_barrier_to_nonradiative_capture_eV": 0.12, "emission_peak_if_radiative_eV": 0.62, "emission_width_at_300_K_eV": 0.61}}, "structure": {"cell": {"a": 5.508, "c": 14.561}, "sites": [["In", "12c", 0, 0, 0.143], ["O", "18e", 0.2966, 0, 0.25]], "relaxed_in": "r²SCAN", "starting_structure": "a measured one from the Crystallography Open Database"}, "ground_state": {"method": "r²SCAN", "program": "our DFT code", "energy_above_hull_meV_per_atom": 21, "magnetic_order": "none"}, "notes_on_the_results": {"notes": ["Aligned by the mean electrostatic potential, HSE06's valence-band top lies 0.75 eV below r²SCAN's, and its conduction-band bottom 0.17 eV above r²SCAN's, whose gap is 1.81 eV with the supercell's settings. Unless it is said below, a deep level stays put while those edges move, so its depth changes by that edge's shift.", "At a charge of +3, it has 6 O at 1.69 to 2.09 Å, where In had 6 O at 2.13 to 2.26 Å. At a charge of +2, with one unpaired electron and 80% of the atoms' spin on one Cr, it has 6 O at 1.69 to 2.09 Å, where In had 6 O at 2.13 to 2.26 Å. At a charge of +1, with two unpaired electrons and 90% of the atoms' spin on one Cr, it has 6 O at 1.82 to 2.08 Å, where In had 6 O at 2.13 to 2.26 Å. At a charge of 0, with three unpaired electrons and 96% of the atoms' spin on one Cr, it has 6 O at 2.02 to 2.08 Å, where In had 6 O at 2.13 to 2.26 Å.", "At a charge of +2 the defect can capture an electron from the conduction-band bottom, which frees 1.44 eV. The atoms then move, by 1.8 amu^½ Å in mass-weighted distance, and give 0.82 eV to phonons, so the emission peaks at 0.62 eV. Of that relaxation, 0.26 eV is the correction for the cell's size, mostly for the ions' polarisation beyond it. The motion and its forces are only those within the cell. By the forces that set off that motion, the phonons' mean energy is 73 meV, and so the Huang–Rhys factor is 11. That makes the band 0.58 eV wide at half its height in the cold, and 0.61 eV at 300 K. The two states' parabolas cross 0.12 eV up, which is the classical barrier to capture without light. Any error in HSE06's gap passes into these energies. Stiff modes rule the phonons' mean energy, so the Huang–Rhys factor is a lower bound. This isn't the light of a transition within Cr's own d or f shells, which wasn't calculated. In our tests in GaN, this method's emission peaks were 0.15 to 0.9 eV too low.", "At a charge of +1 and −1 at least one starting structure didn't settle, or rearranged the whole cell, and is left out. Where Cr has a partly filled d or f shell, its levels are less sure, since r²SCAN misplaces such a shell.", "O₂ is taken as no richer than at 1000 K and 1 bar, and all else is at 0 K. With the Fermi level less than 1.41 eV above the valence-band top its energy is below zero, so it would form until it had pushed the Fermi level back.", "Only the nearest neighbours are listed, so longer bonds may be left out. HSE06 often makes so wide a gap too narrow, by a few tenths of an eV or, in the widest, by over 2 eV, so levels may lie further from one edge or both than is given, and one just inside the true gap may be missed. The edges' error also passes into the formation energies of charged states, and of those with a shallow or localised carrier.", "The remaining notes are on the crystal's structure and ground state.", "The crystal lies 21 meV per atom above another structure of this formula, a measured one (COD 2310009) in space group Ia-3."]}, "run_times": {"this_property": ["Our DFT code, r²SCAN single point (10 atoms, 4×4×4 k-mesh): 6 s on 4 vCPUs (Intel Xeon Platinum 8488C).", "Our DFT code, HSE06 single point with band energies, 2 runs (10 atoms, 4×4×4 k-mesh, bands at 1 k-point): 9 to 13 s each on 16 vCPUs (AMD EPYC).", "Our DFT code, r²SCAN single point with band energies (10 atoms, 196 k-points, bands at 4 k-points): 11 s on 4 vCPUs (Intel Xeon).", "Our DFT code, r²SCAN DFPT Γ-point phonons, permittivity and Born charges with their ground state (10 atoms, 5×5×5 k-mesh, further k-points of its own for the field's response): 52 s on 4 vCPUs (Intel Xeon 6975P-C).", "pydefect, finite-size charge corrections, 23 runs: 2 to 4 s each on 4 vCPUs, summing to 54 s.", "Its runs, timed or not, include those on the perfect crystal, and any on an element, but not those behind its hull of competing phases."]}}